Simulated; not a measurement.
{"material": "amorphous SiO₂/largely crystalline HfO₂ with an oxide layer of 50% Al and 50% Dy, at 3.6×10¹⁴ cations/cm²", "family": "thinner and thicker dipole layers between amorphous silica and largely crystalline hafnia", "design": {"dopant": "Al", "codopant": "Dy", "share": 50, "cations": 4}, "added_cations_1e14_per_cm2": {"Al": 1.81, "Dy": 1.81}, "method": "Learned potentials made this structure. NEP89 quenched the two films, and PET-MAD relaxed them, and then, with every mass set to 25 u, melted the middle of the stack at 5000 K, held it at 3200 K for 4.5 ps, cooled it to 1400 K in 9 ps and then to 100 K, and relaxed it. r²SCAN in our DFT code at 500 eV (PAW, Γ point, dipole correction) then relaxed it for up to 12 steps, towards 0.12 eV/Å. Atoms tagged 0 stayed where the potentials put them, and those tagged 2 moved as one body. The undoped stacks' and crystalline oxides' values were calculated beforehand in our DFT code, with the same PAW files. A threshold shift is the vacuum step of a blank, which is the same stack with a layer of HfO₂, less this stack's. The learned potential is poor for open 4f shells, so it melted Y in place of Dy, and only the DFT relaxation tells the two apart. There Dy is trivalent, with its 4f electrons held in the core, so their levels are left out of the gap. The blank's layer has as many cations as this one. What HSE06 adds to the blank is taken from a blank with eight. No cell was tested for whether bonds still join the silica to the hafnia.", "check_against_measurements": "At this dose the method failed its check. With La, Al and Y, mean shifts from the blank were 0.165 V off, where predicting no shift gives 0.166, though the three came out in the measured order. From the stack with no layer, which wasn't the check's zero, they were 0.05 V off. The measured values were interpolated or scaled from other doses, and the other elements and quantities are unchecked at this one. Measured with Al alone, in other stacks: +40 mV for each 10¹⁴/cm² (Suarez-Segovia et al., IEEE Electron Device Letters), and +0.12 V for 0.56 nm of its oxide (Zheng et al., IEEE Transactions on Electron Devices, 2022). Measured with Dy alone, in other stacks: about −0.25 V from a 1 nm cap, of which an unknown share reached the interface (Van Elshocht et al., Journal of Vacuum Science and Technology B 27, 209, 2009).", "limits": "There is no silicon channel, gate metal or fixed charge, and the layer was put at the interface by hand. The potentials have no explicit long-range electrostatics. PET-MAD's energies favour large dipoles more than r²SCAN's do, so it probably exaggerates differences between layers. The slab's free faces can set its gap. The melt's height is fixed by an assumed volume for each oxide, which the added thickness mostly repeats.", "note": "This is one small glass. Its step scatters from glass to glass by 0.6 to 1.2 V, depending on the layer, so only the mean of many is a prediction. A state's shares are as our DFT code divides it among the atoms, and another division would give other shares.", "caution": "Some of these results are doubtful; see the notes after them.", "zero_of_the_shifts": "The blank only adds HfO₂ to HfO₂, which should shift nothing, yet its vacuum step lies 0.21 ± 0.05 V from that of the stack with no layer, for an unknown cause. So the zero of these shifts is unsure by about that much, and those from the blank were mostly more negative than the measured ones. This layer's mean shift is negative from the blank and positive from the stack with no layer, so the calculation doesn't show which way it moves a threshold.", "threshold_shift_of_all_cells_V": {"mean": -0.112, "standard_error": 0.088, "cells": 124, "mean_from_the_stack_with_no_layer": 0.103}, "r2SCAN": {"vacuum_step_hafnia_less_silica_eV": -0.997, "slab_gap_eV": 3.972, "highest_filled_state_shares": {"O": 0.93, "Si": 0.0, "Hf": 0.06, "Dy": 0.0, "Al": 0.0}, "lowest_empty_state_shares": {"O": 0.39, "Si": 0.0, "Hf": 0.61, "Dy": 0.0, "Al": 0.0}, "threshold_shift_V": -0.545, "largest_force_left_eV_per_angstrom": 0.113, "dopants": {"Al": {"effective_coordination_number": 4.4, "oxygen_bond_angstrom": 1.786, "share_of_its_oxygens_on_Si": 0.0, "share_of_its_oxygens_on_Hf": 1.0}, "Dy": {"effective_coordination_number": 4.91, "oxygen_bond_angstrom": 2.254, "share_of_its_oxygens_on_Si": 0.55, "share_of_its_oxygens_on_Hf": 0.82}}, "Si_O_Si_bridges": 41, "oxygens_on_one_Si": 14, "O_O_bonds": 0}, "structure_from_the_learned_potentials": {"cell_angstrom": [10.5, 10.5, 28.0], "elements": "O Si Si Si O O O Si O O O O O O O Si O O Si Si O O Si O O Si O O Si O Si O Si O Si O O O Si O O O O O Si Si O O O Si O O O O Si O O Si O O O O O Si O Si O Si Si Si O O O O O Hf O Hf O O Hf Hf Hf Hf Hf O O O Hf O O O O Hf O Hf O O O O O O O O O O O O O Hf O Hf Hf O Hf Hf O O O O Hf Hf O O O Hf O O Hf O Hf Hf Hf O O O Hf O O O O Hf O O O Dy O O Dy O O Al Al O", "tags": "1110101001101010110001001000111010000111111011110110101010000101001110101111211111112121212222212212122212221221222111112111222111222211221221211111111111", "positions_angstrom": [[8.262, 1.399, 15.798], [5.774, 9.027, 10.364], [2.922, 8.364, 10.978], [6.634, 8.382, 7.654], [4.747, 0.818, 13.622], [3.826, 2.789, 8.969], [5.579, 10.416, 11.201], [9.465, 2.589, 8.422], [0.504, 2.255, 7.958], [7.924, 7.441, 13.292], [1.411, 8.357, 10.247], [0.215, 10.23, 7.915], [2.896, 7.02, 11.855], [9.564, 5.928, 6.234], [4.33, 8.328, 10.061], [0.152, 10.073, 6.28], [2.931, 2.225, 11.463], [8.054, 3.719, 11.1], [8.408, 1.641, 5.985], [4.251, 2.934, 7.429], [5.741, 6.997, 7.656], [4.676, 8.557, 15.678], [5.97, 5.375, 7.577], [7.142, 5.053, 6.513], [6.89, 5.836, 11.327], [5.689, 0.572, 6.247], [8.088, 7.968, 7.111], [10.138, 7.206, 8.545], [1.415, 1.61, 11.586], [1.721, 5.152, 13.234], [6.667, 4.405, 10.591], [8.391, 1.663, 7.62], [3.787, 3.285, 10.541], [6.766, 9.087, 9.096], [2.854, 0.858, 6.293], [1.548, 0.157, 5.62], [4.211, 0.313, 5.577], [1.228, 0.867, 10.138], [0.162, 7.248, 10.097], [5.856, 6.009, 14.825], [5.353, 3.533, 11.02], [10.05, 9.21, 13.728], [3.002, 4.667, 10.794], [4.683, 4.481, 7.13], [6.881, 4.826, 15.294], [3.065, 8.448, 15.666], [6.927, 8.344, 11.286], [9.227, 1.942, 9.867], [3.076, 2.492, 6.368], [9.079, 2.482, 11.385], [0.758, 5.895, 10.756], [6.43, 4.784, 9.012], [9.272, 7.52, 11.017], [9.149, 4.119, 8.025], [7.814, 7.062, 11.749], [2.651, 0.53, 7.903], [2.682, 6.965, 16.225], [9.586, 7.378, 7.011], [9.504, 0.503, 5.586], [8.792, 3.213, 5.586], [6.974, 1.133, 5.396], [3.198, 9.706, 11.849], [6.045, 9.573, 6.741], [4.635, 10.098, 12.564], [5.433, 1.809, 7.283], [8.686, 4.574, 6.531], [0.177, 2.701, 11.779], [0.977, 9.978, 13.979], [2.067, 5.617, 11.744], [1.196, 0.878, 8.537], [6.873, 3.53, 14.295], [10.424, 8.464, 6.114], [4.973, 10.324, 18.827], [6.652, 6.741, 17.9], [4.454, 5.191, 18.482], [8.553, 6.856, 17.113], [10.187, 1.366, 20.789], [3.06, 6.644, 18.183], [10.033, 8.24, 16.682], [8.475, 8.28, 18.919], [3.164, 3.457, 18.352], [10.376, 4.036, 18.365], [10.421, 9.2, 18.525], [6.291, 7.945, 14.638], [6.687, 5.145, 22.177], [6.997, 0.481, 17.995], [4.938, 9.097, 22.542], [3.112, 3.654, 16.336], [4.938, 7.729, 21.071], [1.897, 2.517, 14.32], [3.182, 3.894, 20.591], [6.686, 6.613, 20.783], [10.19, 3.894, 20.594], [10.186, 5.143, 22.18], [3.185, 1.365, 20.786], [6.462, 8.925, 18.386], [4.934, 3.848, 22.542], [1.439, 9.094, 22.543], [1.629, 7.974, 18.907], [10.186, 6.613, 20.787], [0.19, 4.053, 16.404], [1.439, 3.847, 22.554], [1.436, 1.036, 22.604], [8.436, 1.04, 22.603], [1.367, 2.743, 18.987], [8.433, 6.292, 22.601], [6.694, 3.892, 20.594], [4.938, 1.038, 22.596], [1.754, 5.171, 18.421], [4.937, 2.479, 21.07], [6.694, 9.142, 20.588], [9.161, 9.924, 15.624], [1.436, 7.728, 21.068], [1.436, 6.29, 22.601], [8.437, 7.73, 21.069], [1.661, 4.214, 15.067], [5.212, 8.712, 13.146], [3.394, 1.416, 17.759], [5.404, 1.503, 16.086], [1.204, 0.094, 19.056], [10.187, 10.39, 22.174], [2.987, 10.012, 18.675], [8.258, 5.69, 15.545], [6.572, 4.136, 16.767], [3.188, 6.614, 20.787], [6.689, 10.394, 22.173], [10.189, 9.143, 20.587], [9.542, 0.142, 17.51], [6.658, 1.57, 14.577], [7.44, 8.604, 16.346], [1.436, 2.481, 21.078], [8.439, 2.483, 21.076], [3.186, 10.39, 22.173], [8.442, 3.848, 22.552], [8.801, 5.373, 18.45], [8.738, 2.692, 18.724], [3.186, 5.143, 22.178], [6.69, 1.365, 20.783], [4.626, 7.905, 18.903], [4.938, 6.29, 22.604], [8.44, 9.097, 22.544], [6.455, 4.831, 18.56], [3.186, 9.142, 20.586], [2.652, 9.58, 16.755], [5.17, 2.776, 18.905], [3.17, 1.348, 15.548], [7.46, 10.073, 14.206], [1.176, 0.442, 12.687], [8.448, 9.756, 12.352], [8.394, 1.413, 12.371], [0.584, 0.265, 15.321], [8.383, 1.435, 17.586], [5.349, 1.29, 17.894], [2.28, 9.011, 14.309]]}, "structure_after_r2SCAN": {"cell_angstrom": [10.5, 10.5, 28.0], "elements": "O Si Si Si O O O Si O O O O O O O Si O O Si Si O O Si O O Si O O Si O Si O Si O Si O O O Si O O O O O Si Si O O O Si O O O O Si O O Si O O O O O Si O Si O Si Si Si O O O O O Hf O Hf O O Hf Hf Hf Hf Hf O O O Hf O O O O Hf O Hf O O O O O O O O O O O O O Hf O Hf Hf O Hf Hf O O O O Hf Hf O O O Hf O O Hf O Hf Hf Hf O O O Hf O O O O Hf O O O Dy O O Dy O O Al Al O", "tags": "1110101001101010110001001000111010000111111011110110101010000101001110101111211111112121212222212212122212221221222111112111222111222211221221211111111111", "positions_angstrom": [[8.239, 1.578, 15.682], [5.763, 9.101, 10.353], [2.91, 8.451, 10.937], [6.634, 8.382, 7.654], [4.718, 0.948, 13.538], [3.826, 2.789, 8.969], [5.556, 10.516, 11.138], [9.465, 2.589, 8.422], [0.504, 2.255, 7.958], [7.93, 7.561, 13.268], [1.398, 8.429, 10.211], [0.215, 10.23, 7.915], [2.906, 7.103, 11.806], [9.564, 5.928, 6.234], [4.322, 8.403, 10.028], [0.152, 10.073, 6.28], [2.916, 2.319, 11.443], [8.064, 3.823, 11.087], [8.408, 1.641, 5.985], [4.251, 2.934, 7.429], [5.741, 6.997, 7.656], [4.695, 8.76, 15.621], [5.97, 5.375, 7.577], [7.142, 5.053, 6.513], [6.888, 5.943, 11.287], [5.689, 0.572, 6.247], [8.088, 7.968, 7.111], [10.138, 7.206, 8.545], [1.403, 1.71, 11.552], [1.744, 5.224, 13.158], [6.663, 4.483, 10.602], [8.391, 1.663, 7.62], [3.792, 3.353, 10.52], [6.766, 9.087, 9.096], [2.854, 0.858, 6.293], [1.548, 0.157, 5.62], [4.211, 0.313, 5.577], [1.223, 0.915, 10.129], [0.159, 7.311, 10.085], [5.8, 6.158, 14.732], [5.346, 3.612, 11.03], [10.03, 9.33, 13.684], [3.012, 4.752, 10.709], [4.683, 4.481, 7.13], [6.842, 4.992, 15.207], [3.085, 8.655, 15.603], [6.925, 8.461, 11.296], [9.19, 1.981, 9.875], [3.076, 2.492, 6.368], [9.075, 2.583, 11.373], [0.759, 5.967, 10.738], [6.43, 4.784, 9.012], [9.268, 7.607, 10.987], [9.149, 4.119, 8.025], [7.814, 7.167, 11.73], [2.651, 0.53, 7.903], [2.683, 7.196, 16.178], [9.586, 7.378, 7.011], [9.504, 0.503, 5.586], [8.792, 3.213, 5.586], [6.974, 1.133, 5.396], [3.17, 9.811, 11.781], [6.045, 9.573, 6.741], [4.604, 10.218, 12.498], [5.433, 1.809, 7.283], [8.686, 4.574, 6.531], [0.176, 2.812, 11.718], [0.951, 10.106, 13.936], [2.091, 5.696, 11.679], [1.196, 0.878, 8.537], [6.857, 3.699, 14.201], [10.424, 8.464, 6.114], [4.968, 10.55, 18.746], [6.63, 6.938, 17.798], [4.438, 5.398, 18.376], [8.532, 7.052, 17.034], [10.167, 1.603, 20.689], [3.047, 6.851, 18.122], [10.014, 8.434, 16.605], [8.453, 8.488, 18.819], [3.148, 3.67, 18.239], [10.358, 4.234, 18.266], [10.401, 9.424, 18.434], [6.276, 8.091, 14.579], [6.667, 5.382, 22.077], [6.987, 0.683, 17.879], [4.918, 9.334, 22.442], [3.079, 3.82, 16.224], [4.918, 7.966, 20.971], [1.856, 2.604, 14.241], [3.163, 4.132, 20.491], [6.667, 6.85, 20.683], [10.17, 4.131, 20.494], [10.166, 5.381, 22.08], [3.165, 1.602, 20.686], [6.443, 9.145, 18.29], [4.914, 4.085, 22.442], [1.42, 9.331, 22.443], [1.615, 8.205, 18.81], [10.166, 6.85, 20.687], [0.124, 4.159, 16.308], [1.419, 4.084, 22.454], [1.416, 1.274, 22.504], [8.417, 1.277, 22.503], [1.354, 2.962, 18.889], [8.413, 6.529, 22.501], [6.674, 4.13, 20.494], [4.918, 1.275, 22.496], [1.728, 5.383, 18.298], [4.918, 2.716, 20.97], [6.674, 9.379, 20.488], [9.122, 10.093, 15.555], [1.416, 7.966, 20.968], [1.416, 6.527, 22.501], [8.418, 7.968, 20.969], [1.607, 4.297, 14.974], [5.174, 8.833, 13.087], [3.393, 1.634, 17.68], [5.396, 1.68, 15.987], [1.185, 0.316, 18.95], [10.167, 10.628, 22.074], [2.977, 10.25, 18.595], [8.205, 5.88, 15.47], [6.545, 4.308, 16.681], [3.169, 6.851, 20.687], [6.669, 10.631, 22.073], [10.169, 9.38, 20.487], [9.519, 0.358, 17.414], [6.637, 1.728, 14.469], [7.435, 8.793, 16.254], [1.416, 2.718, 20.978], [8.419, 2.72, 20.976], [3.166, 10.627, 22.073], [8.422, 4.085, 22.452], [8.784, 5.579, 18.366], [8.71, 2.899, 18.62], [3.166, 5.38, 22.078], [6.671, 1.602, 20.683], [4.604, 8.134, 18.806], [4.919, 6.528, 22.504], [8.42, 9.334, 22.444], [6.441, 5.034, 18.463], [3.166, 9.379, 20.486], [2.686, 9.829, 16.654], [5.163, 2.991, 18.803], [3.158, 1.471, 15.48], [7.429, 10.21, 14.118], [1.133, 0.542, 12.631], [8.454, 9.883, 12.298], [8.38, 1.548, 12.383], [0.562, 0.406, 15.266], [8.364, 1.65, 17.47], [5.342, 1.499, 17.798], [2.283, 9.181, 14.245]]}, "notes_on_the_results": {"known_limit": "Where our DFT code holds a lanthanide's 4f shell in the core, it uses pslibrary's PAW files with an added f projector. That projector was set by agreement with VASP, so a repeat in VASP isn't wholly independent. "}, "run_times": ["melt and quench of 2 cells with the learned potential PET-MAD, 64 runs (154 atoms): 1,965 to 4,939 s each on 4 vCPUs (AMD EPYC, Intel Xeon).", "r²SCAN relaxation in our DFT code, 126 runs (154 atoms): 100 to 594 s each on 16 vCPUs (AMD EPYC, Intel Xeon).", "HSE06 single point in our DFT code, 4 runs (154 atoms): 413 to 609 s each on 16 vCPUs (AMD EPYC)."]}